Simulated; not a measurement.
{"formula": "Ba2Rh5As4", "space_group": "Fmmm", "property": "plasma frequency and Fermi velocity", "method": {"name": "r²SCAN", "program": "The DFT code and BoltzTraP2 26.3.1", "known_error": "In our tests on 28 metals, its plasma frequencies missed the measured ones by 13% in the median and were mostly too high, most of all in the magnets Fe and FeSn, at 1.7 and 2.6 times the measured."}, "notes": ["BoltzTraP2 interpolated the bands from 475 irreducible k-points. The sums over the Fermi surface are at 300 K, without spin–orbit coupling. The plasma frequency is Drude's, unscreened. All electrons are taken to have one mean free path λ, which isn't calculated. Correlations that make electrons heavier are left out."], "structure": {"cell": {"a": 5.747, "b": 10.743, "c": 14.341}, "sites": [["Ba", "8i", 0, 0, 0.3632], ["Rh", "4a", 0, 0, 0], ["Rh", "8e", 0.25, 0.25, 0], ["Rh", "8f", 0.25, 0.25, 0.25], ["As", "16m", 0, 0.1639, 0.1252]], "relaxed_in": "r²SCAN", "starting_structure": "a calculated one from the Alexandria database"}, "values": {"plasma_frequency_eV": 3.01, "rms_fermi_velocity_1e5_m_per_s": 3.77, "resistivity_times_mean_free_path_1e-16_ohm_m2": 22.8, "lowest_plasma_frequency_eV": 2.28, "highest_plasma_frequency_eV": 3.99, "resistivity_times_mean_free_path_along_best_axis_1e-16_ohm_m2": 13.9, "resistivity_times_mean_free_path_along_worst_axis_1e-16_ohm_m2": 39.4}, "ground_state": {"method": "r²SCAN", "program": "dft", "energy_above_hull_meV_per_atom": 99, "magnetic_order": "none"}, "notes_on_the_results": {"notes": ["The plasma frequency is 3.99 eV along c, 2.45 along a and 2.28 along b, with a root mean square of 3.01. On their own k-mesh, these sums have 0.49 states per eV and atom at the Fermi level.", "The resistivity times λ is 13.9 × 10⁻¹⁶ Ω m² along c, 29.1 along a and 39.4 along b, with a harmonic mean of 22.8."]}, "run_times": {"this_property": ["r²SCAN single point with band energies, 5 runs (11 atoms, 240 k-points): from 17 s (bands at 95 k-points) to 36 s (bands at 320 k-points) on 16 vCPUs (Intel Xeon), summing to 2.4 min.", "BoltzTraP2, band interpolation and Boltzmann transport, 3 runs (11 atoms, 7 bands): from 4 s (95 irreducible k-points) to 5 s (475 irreducible k-points) on 4 vCPUs (AMD EPYC), summing to 14 s.", "Together these used 39 vCPU-minutes."]}}